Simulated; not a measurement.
{"material": "amorphous SiO₂/largely crystalline HfO₂ with an oxide layer of 75% Sc and 25% Y", "family": "dipole layers between amorphous silica and largely crystalline hafnia", "design": {"dopant": "Y", "codopant": "Sc", "share": 75}, "added_cations_1e14_per_cm2": {"Sc": 5.44, "Y": 1.81}, "method": "Learned potentials made this structure. NEP89 quenched the two films, and PET-MAD relaxed them, and then, with every mass set to 25 u, melted the middle of the stack at 5000 K, held it at 3200 K for 4.5 ps, cooled it to 1400 K in 9 ps and then to 100 K, and relaxed it. r²SCAN at 500 eV (PAW, Γ point, dipole correction) then relaxed it for up to 12 steps, towards 0.12 eV/Å. Atoms tagged 0 stayed where the potentials put them, and those tagged 2 moved as one body. The undoped stacks' and crystalline oxides' values were calculated beforehand in the DFT code, with the same PAW files. A threshold shift is the vacuum step of a blank, which is the same stack with a layer of HfO₂, less this stack's.", "check_against_measurements": "This method missed its check: for six elements, differences between mean shifts were 0.32 V off, where 0.25 was allowed and predicting no change gives 0.44. That supports a large change's direction, and not its size. The other quantities are unchecked. Measured with Sc alone, in other stacks: −0.05 V for a whole film of its oxide, with fixed charge taken out (Adachi et al., ECS Transactions 11(4), 157, 2007). Measured with Y alone, in other stacks: −0.14 V for 0.1 nm of its oxide, and −0.22 V for 0.7 nm (Zheng et al., IEEE Transactions on Electron Devices, 2022).", "limits": "There is no silicon channel, gate metal or fixed charge, and the layer was put at the interface by hand. The potentials have no explicit long-range electrostatics. PET-MAD's energies favour large dipoles more than r²SCAN's do, so it probably exaggerates differences between layers. The slab's free faces can set its gap. The melt's height is fixed by an assumed volume for each oxide, which the added thickness mostly repeats.", "note": "This is one small glass. Its step scatters from glass to glass by 0.6 to 1.2 V, depending on the layer, so only the mean of many is a prediction. A state's shares are as the DFT code divides it among the atoms, and another division would give other shares.", "zero_of_the_shifts": "The blank only adds HfO₂ to HfO₂, which should shift nothing, yet its vacuum step lies 0.26 ± 0.05 V from that of the stack with no layer, for an unknown cause. So the zero of these shifts is unsure by about that much, and those from the blank were mostly more negative than the measured ones. This layer's mean shift is negative from the blank and positive from the stack with no layer, so the calculation doesn't show which way it moves a threshold.", "threshold_shift_of_all_cells_V": {"mean": -0.136, "standard_error": 0.066, "cells": 128, "mean_from_the_stack_with_no_layer": 0.129}, "r2SCAN": {"vacuum_step_hafnia_less_silica_eV": -1.123, "slab_gap_eV": 4.241, "highest_filled_state_shares": {"O": 0.94, "Si": 0.03, "Hf": 0.0, "Sc": 0.02, "Y": 0.01}, "lowest_empty_state_shares": {"O": 0.39, "Si": 0.0, "Hf": 0.6, "Sc": 0.0, "Y": 0.0}, "threshold_shift_V": -0.496, "largest_force_left_eV_per_angstrom": 0.083, "dopants": {"Sc": {"effective_coordination_number": 4.77, "oxygen_bond_angstrom": 2.062, "share_of_its_oxygens_on_Si": 0.5, "share_of_its_oxygens_on_Hf": 0.58}, "Y": {"effective_coordination_number": 4.88, "oxygen_bond_angstrom": 2.271, "share_of_its_oxygens_on_Si": 0.4, "share_of_its_oxygens_on_Hf": 0.6}}, "Si_O_Si_bridges": 41, "oxygens_on_one_Si": 14, "O_O_bonds": 0}, "structure_from_the_learned_potentials": {"cell_angstrom": [10.5, 10.5, 29.0], "elements": "O O O O O O Si Si O Si Si O Si Si O O O Si O O O O O Si O Si O O O O O O Si O O Si Si Si O Si O O O O Si O O O Si O O Si Si Si O Si O O O Si O Si O O O Si O O O Si O O O Hf O Hf O O Hf O O O O O Hf Hf O O O O O O Hf O Hf O O O O Hf O O O O O O Hf Hf Hf Hf O O Hf O O O Hf Hf O O O Hf O O O Hf Hf Hf O Hf O O O Hf Hf O O Hf O O O O O Hf Sc O O Sc O O O O Y Sc Sc Sc O Y Sc O O O O O", "tags": "01001011010111000000111110000110010111011001010100001110001000111111111121122112221212221211211211112221111212112222212221212222212112111211211111111111111111111111", "positions_angstrom": [[6.141, 8.973, 7.447], [10.145, 2.737, 11.995], [9.391, 1.949, 9.207], [10.166, 5.298, 6.401], [0.966, 7.634, 9.925], [6.963, 2.756, 8.56], [8.329, 3.236, 9.322], [1.913, 8.903, 12.689], [1.742, 6.793, 5.629], [4.38, 8.839, 10.708], [8.683, 5.002, 7.007], [8.982, 0.126, 11.22], [8.528, 2.966, 12.27], [5.432, 8.907, 15.629], [5.403, 3.307, 6.602], [3.148, 7.397, 7.806], [1.824, 9.548, 8.13], [3.17, 6.574, 6.401], [3.683, 3.306, 8.58], [4.172, 9.455, 9.196], [5.769, 9.124, 11.573], [8.439, 4.063, 13.484], [9.573, 7.808, 11.626], [3.574, 3.38, 10.264], [4.363, 7.28, 10.362], [0.199, 6.823, 6.151], [8.494, 9.266, 6.723], [4.538, 7.1, 5.673], [6.724, 8.22, 5.152], [4.668, 2.461, 11.109], [2.022, 3.198, 10.798], [7.877, 6.436, 6.786], [0.592, 8.653, 8.717], [4.848, 1.829, 13.772], [10.077, 9.801, 9.2], [9.04, 0.414, 9.637], [0.451, 6.918, 11.286], [6.58, 8.779, 12.981], [7.638, 0.006, 8.961], [0.99, 6.592, 16.666], [6.83, 7.218, 13.327], [3.407, 5.007, 6.653], [8.854, 4.558, 8.58], [0.332, 5.3, 11.294], [5.357, 8.448, 6.09], [7.107, 4.555, 16.203], [4.016, 9.436, 6.432], [7.165, 2.023, 12.396], [8.147, 7.855, 5.941], [7.968, 3.675, 6.322], [6.979, 1.038, 6.614], [7.304, 10.127, 7.435], [5.541, 2.552, 12.536], [5.096, 5.878, 10.034], [8.142, 9.387, 13.183], [4.506, 4.257, 7.568], [0.11, 7.644, 7.553], [5.345, 5.358, 8.482], [5.742, 9.531, 14.153], [3.329, 9.028, 7.881], [9.567, 7.525, 5.173], [6.842, 2.643, 6.95], [8.115, 3.706, 10.854], [0.434, 9.773, 12.706], [3.081, 9.308, 11.632], [9.405, 9.366, 12.149], [3.97, 4.89, 10.651], [10.415, 3.953, 16.191], [6.511, 5.889, 10.753], [0.915, 3.815, 11.857], [1.522, 7.351, 12.433], [1.815, 1.775, 15.237], [10.367, 3.597, 23.846], [3.487, 9.408, 18.377], [6.881, 7.824, 20.076], [10.365, 10.287, 22.321], [5.115, 9.169, 22.034], [6.883, 5.306, 20.166], [5.102, 6.689, 19.717], [5.115, 6.447, 21.834], [5.116, 3.917, 22.024], [6.863, 3.598, 23.844], [9.485, 1.42, 14.77], [8.615, 9.172, 22.028], [5.182, 1.49, 19.736], [6.865, 5.036, 22.315], [10.368, 6.403, 23.786], [10.363, 1.154, 23.798], [8.62, 2.92, 18.058], [1.614, 9.167, 22.029], [10.349, 5.344, 20.181], [3.192, 7.839, 19.695], [1.614, 7.695, 23.418], [3.459, 2.563, 19.87], [3.514, 3.961, 18.334], [8.616, 3.922, 22.032], [5.191, 0.115, 18.303], [9.986, 6.859, 16.228], [6.924, 0.088, 20.217], [6.826, 9.291, 18.642], [5.123, 1.196, 21.837], [8.615, 6.45, 21.832], [3.362, 8.843, 23.848], [6.891, 2.626, 19.915], [3.406, 0.051, 20.154], [1.653, 10.469, 18.251], [6.914, 4.098, 18.425], [1.615, 2.448, 23.423], [8.658, 6.748, 19.755], [5.114, 7.696, 23.421], [1.681, 2.975, 18.199], [8.483, 5.529, 18.186], [10.367, 5.034, 22.315], [3.366, 6.401, 23.79], [1.62, 6.444, 21.832], [10.363, 8.845, 23.845], [3.365, 10.282, 22.32], [10.281, 9.468, 18.239], [6.864, 6.404, 23.789], [6.866, 8.846, 23.847], [8.616, 1.202, 21.837], [1.642, 1.489, 19.671], [1.617, 3.915, 22.028], [8.493, 0.186, 18.088], [3.366, 3.595, 23.845], [3.366, 5.033, 22.315], [8.614, 7.7, 23.417], [5.117, 2.45, 23.419], [3.368, 1.153, 23.789], [8.645, 1.533, 19.686], [1.611, 1.195, 21.84], [7.146, 1.849, 15.85], [5.188, 8.103, 18.27], [6.865, 10.288, 22.322], [1.683, 3.704, 15.273], [10.266, 0.048, 20.053], [3.286, 5.279, 20.068], [8.616, 2.449, 23.423], [4.044, 9.481, 16.292], [10.384, 2.559, 19.912], [6.87, 1.155, 23.797], [1.296, 5.606, 17.975], [1.913, 6.059, 15.442], [1.591, 6.602, 19.78], [7.01, 5.433, 12.538], [0.045, 7.861, 19.531], [10.146, 9.837, 16.244], [3.073, 7.744, 15.448], [5.215, 2.839, 17.983], [5.034, 7.34, 15.463], [1.534, 4.027, 13.321], [2.286, 9.142, 14.223], [5.351, 3.059, 15.459], [8.647, 3.207, 15.499], [8.252, 0.251, 15.889], [10.367, 3.976, 18.384], [1.819, 7.969, 17.168], [7.893, 6.718, 16.398], [0.686, 0.327, 14.831], [5.156, 5.355, 18.241], [6.885, 9.089, 16.392], [8.495, 8.131, 18.162], [5.667, 4.105, 13.117], [3.445, 3.931, 16.265]]}, "structure_after_r2SCAN": {"cell_angstrom": [10.5, 10.5, 29.0], "elements": "O O O O O O Si Si O Si Si O Si Si O O O Si O O O O O Si O Si O O O O O O Si O O Si Si Si O Si O O O O Si O O O Si O O Si Si Si O Si O O O Si O Si O O O Si O O O Si O O O Hf O Hf O O Hf O O O O O Hf Hf O O O O O O Hf O Hf O O O O Hf O O O O O O Hf Hf Hf Hf O O Hf O O O Hf Hf O O O Hf O O O Hf Hf Hf O Hf O O O Hf Hf O O Hf O O O O O Hf Sc O O Sc O O O O Y Sc Sc Sc O Y Sc O O O O O", "tags": "01001011010111000000111110000110010111011001010100001110001000111111111121122112221212221211211211112221111212112222212221212222212112111211211111111111111111111111", "positions_angstrom": [[6.141, 8.973, 7.447], [10.136, 2.712, 11.904], [9.391, 1.949, 9.207], [10.166, 5.298, 6.401], [0.969, 7.638, 9.919], [6.963, 2.756, 8.56], [8.327, 3.234, 9.317], [1.874, 8.9, 12.589], [1.742, 6.793, 5.629], [4.379, 8.776, 10.67], [8.683, 5.002, 7.007], [8.919, 0.108, 11.199], [8.528, 2.914, 12.233], [5.314, 8.844, 15.445], [5.403, 3.307, 6.602], [3.148, 7.397, 7.806], [1.824, 9.548, 8.13], [3.17, 6.574, 6.401], [3.683, 3.306, 8.58], [4.172, 9.455, 9.196], [5.814, 8.957, 11.482], [8.426, 4.022, 13.422], [9.525, 7.768, 11.568], [3.577, 3.341, 10.243], [4.263, 7.227, 10.311], [0.199, 6.823, 6.151], [8.494, 9.266, 6.723], [4.538, 7.1, 5.673], [6.724, 8.22, 5.152], [4.675, 2.382, 11.017], [2.012, 3.169, 10.724], [7.877, 6.436, 6.786], [0.592, 8.653, 8.717], [4.83, 1.722, 13.638], [10.077, 9.801, 9.2], [9.037, 0.414, 9.627], [0.419, 6.892, 11.249], [6.582, 8.669, 12.918], [7.638, 0.006, 8.961], [0.837, 6.583, 16.425], [6.905, 7.143, 13.39], [3.407, 5.007, 6.653], [8.854, 4.558, 8.58], [0.308, 5.279, 11.209], [5.357, 8.448, 6.09], [6.994, 4.504, 15.992], [4.016, 9.436, 6.432], [7.18, 1.949, 12.307], [8.147, 7.855, 5.941], [7.968, 3.675, 6.322], [6.979, 1.038, 6.614], [7.304, 10.127, 7.435], [5.553, 2.456, 12.433], [5.069, 5.857, 10.033], [8.121, 9.342, 13.152], [4.506, 4.257, 7.568], [0.11, 7.644, 7.553], [5.345, 5.358, 8.482], [5.653, 9.464, 13.976], [3.329, 9.028, 7.881], [9.567, 7.525, 5.173], [6.842, 2.643, 6.95], [8.082, 3.711, 10.843], [0.405, 9.756, 12.546], [3.093, 9.268, 11.59], [9.364, 9.328, 12.08], [3.995, 4.832, 10.674], [10.334, 3.934, 16.019], [6.476, 5.944, 10.759], [0.895, 3.792, 11.761], [1.48, 7.336, 12.402], [1.769, 1.773, 15.09], [10.277, 3.601, 23.583], [3.391, 9.422, 18.145], [6.8, 7.824, 19.816], [10.275, 10.292, 22.057], [5.025, 9.174, 21.77], [6.799, 5.312, 19.915], [5.016, 6.696, 19.462], [5.024, 6.452, 21.571], [5.026, 3.922, 21.761], [6.773, 3.602, 23.58], [9.404, 1.401, 14.528], [8.525, 9.177, 21.765], [5.105, 1.485, 19.478], [6.775, 5.04, 22.051], [10.278, 6.408, 23.523], [10.273, 1.158, 23.534], [8.529, 2.906, 17.791], [1.524, 9.172, 21.766], [10.257, 5.34, 19.926], [3.091, 7.842, 19.429], [1.524, 7.7, 23.154], [3.378, 2.557, 19.64], [3.441, 3.957, 18.125], [8.526, 3.927, 21.768], [5.104, 0.108, 18.048], [9.85, 6.823, 15.932], [6.842, 0.089, 19.952], [6.749, 9.28, 18.385], [5.033, 1.201, 21.573], [8.525, 6.454, 21.568], [3.272, 8.848, 23.585], [6.818, 2.625, 19.674], [3.316, 0.056, 19.899], [1.56, 10.482, 17.986], [6.826, 4.095, 18.201], [1.525, 2.453, 23.159], [8.577, 6.742, 19.489], [5.024, 7.701, 23.157], [1.605, 2.99, 17.963], [8.394, 5.512, 17.931], [10.277, 5.038, 22.051], [3.276, 6.405, 23.526], [1.53, 6.449, 21.568], [10.273, 8.849, 23.582], [3.275, 10.286, 22.056], [10.192, 9.451, 17.977], [6.774, 6.408, 23.526], [6.775, 8.85, 23.583], [8.526, 1.206, 21.574], [1.552, 1.491, 19.414], [1.527, 3.92, 21.764], [8.413, 0.162, 17.812], [3.276, 3.599, 23.582], [3.276, 5.038, 22.052], [8.524, 7.704, 23.153], [5.027, 2.454, 23.156], [3.278, 1.157, 23.526], [8.556, 1.508, 19.414], [1.521, 1.2, 21.576], [7.07, 1.762, 15.67], [5.094, 8.104, 18.028], [6.775, 10.292, 22.058], [1.616, 3.696, 15.151], [10.175, 0.039, 19.791], [3.193, 5.288, 19.81], [8.526, 2.454, 23.16], [3.935, 9.436, 16.084], [10.288, 2.548, 19.658], [6.78, 1.159, 23.534], [1.163, 5.617, 17.735], [1.795, 6.038, 15.238], [1.497, 6.614, 19.527], [7.013, 5.36, 12.493], [-0.049, 7.864, 19.299], [10.047, 9.802, 15.976], [2.945, 7.701, 15.251], [5.134, 2.826, 17.758], [4.89, 7.288, 15.251], [1.533, 4.019, 13.202], [2.196, 9.192, 14.119], [5.281, 2.996, 15.309], [8.564, 3.139, 15.426], [8.165, 0.164, 15.549], [10.27, 3.985, 18.166], [1.631, 7.976, 16.924], [7.766, 6.682, 16.108], [0.644, 0.334, 14.657], [5.082, 5.353, 18.002], [6.78, 9.012, 16.171], [8.422, 8.112, 17.903], [5.678, 4.008, 13.016], [3.391, 3.955, 16.067]]}, "run_times": ["melt and quench of 2 cells with the learned potential PET-MAD, 64 runs (164 atoms): 3,015 to 5,520 s each on 4 vCPUs (AMD EPYC, Intel Xeon).", "r²SCAN relaxation, 128 runs (164 atoms): 101 to 997 s each on 16 vCPUs (AMD EPYC, Intel Xeon).", "HSE06 single point, 4 runs (164 atoms): 421 to 898 s each on 16 vCPUs (AMD EPYC, Intel Xeon)."]}